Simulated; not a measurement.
{"formula": "LaBr3", "space_group": "P6_3/m", "property": "relaxed structure and ground state", "method": {"name": "r²SCAN0", "program": "dft", "in_general": "The crystal is relaxed with density functional theory in a plane-wave PAW code, using r²SCAN0, a hybrid of r²SCAN with a quarter of exact exchange, with spin. DFT starts from a learned potential's guess (PET-MAD or PET-OMat) where that lies near the starting structure, and from the starting structure too where the guess goes far. A few collinear magnetic orders are tried wherever a moment survives, and the relaxation keeps the starting symmetry unless such an order lowers it. All this is at 0 K, for perfectly ordered crystals, without zero-point energy, spin–orbit coupling, a Hubbard U or long-range dispersion forces. Here r²SCAN relaxes each crystal first and searches its magnetic orders. r²SCAN0 then relaxes it again on a coarser k-mesh, and its energy is corrected to the usual mesh by the change that r²SCAN shows between the two. In HSE06, where we tested it, that leaves an error of about 2 meV per atom in an insulator, and up to 20 in a metal. Where both functionals give a crystal no moments and a gap of over 0.15 eV, and r²SCAN shows that the coarser mesh displaces its structure, that is corrected in the same way."}, "values": {"volume_Å3_per_atom": 31.67, "density_g_per_cm3": 4.96, "formation_energy_eV_per_atom": -2.447, "band_gap_eV": 5.67, "least_direct_gap_eV": 5.67, "magnetic_order": "none"}, "structure": {"cell": {"a": 8.059, "c": 4.505}, "sites": [["La", "2c", "1/3", "2/3", 0.25], ["Br", "6h", 0.3887, 0.0875, 0.25]], "relaxed_in": "r²SCAN0", "starting_structure": "a measured one from the Crystallography Open Database", "before_relaxation": {"space_group": "P6_3/m", "cell": {"a": 7.965, "c": 4.512}, "sites": [["La", "2c", "1/3", "2/3", 0.25], ["Br", "6h", 0.3851, 0.0863, 0.25]]}}, "measured": ["Measured at an unlisted temperature: a = 7.965 Å and c = 4.512 Å (Krämer et al., Zeitschrift für anorganische und allgemeine Chemie 575, 61, 1989; COD 1540318). The relaxed volume is 2.2% larger. In the measured cell, the relaxed fractional coordinates put every atom within 0.03 Å of its measured place."], "notes_on_the_results": {"notes": ["Relaxed LaBr₃: space group P6_3/m, 8 atoms in the primitive cell, 31.67 Å³ per atom, 4.96 g/cm³", "Neighbours: La has 9 Br (6 at 3.09 and 3 at 3.19 Å) [LaBr₉ tricapped trigonal prism]. Br has 3 La (2 at 3.09 and 1 at 3.19 Å).", "Formation energy: −2.447 eV per atom, from double hcp La (space group P6_3/mmc) and solid Br₂ (space group Cmce).", "Magnetism: no moments.", "r²SCAN had relaxed the crystal to 31.84 Å³ per atom.", "Band gap (r²SCAN0): 5.67 eV, direct, at Γ. On this structure r²SCAN's gap is 3.57 eV, from Γ to A, and its least direct gap is 3.59 eV."]}, "run_times": {"this_calculation": ["r²SCAN single point, 4 runs (8 atoms): from 3 s (16 k-points) to 13 s (200 k-points) on 4 vCPUs, summing to 25 s.", "r²SCAN relaxation (8 atoms, 45 k-points, 5 steps): 6 s on 4 vCPUs (AMD EPYC 9R45).", "r²SCAN0 relaxation (8 atoms, 16 k-points, 3 steps): 11 s on 16 vCPUs (AMD EPYC).", "r²SCAN single point with band energies, 2 runs (8 atoms, 45 k-points): 5 s (bands at 16 k-points) and 20 s (bands at 57 k-points) on 4 vCPUs (AMD EPYC).", "r²SCAN0 single point with band energies (8 atoms, 36 k-points, bands at 1 k-point): 11 s on 16 vCPUs (AMD EPYC).", "Together these used 9.6 vCPU-minutes."]}}